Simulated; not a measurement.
{"formula": "FeGe(OH)6", "space_group": "P-1", "property": "the elastic constants, and the bulk, shear and Young's moduli", "method": {"name": "small strains, starting from the crystal as relaxed in revTPSS", "program": "VASP 6.6.1", "run_in": "revTPSS", "as_run": ["VASP strained the relaxed crystal, in revTPSS."], "in_general": "The cell is strained slightly along each independent direction, its atoms are relaxed, and the elastic constants are read from the stresses, in the ground state's own method and magnetic order. The moduli are Hill's means for a dense polycrystal at 0 K. They say how a perfect crystal gives at first, and nothing of when it yields or breaks. Our DFT code, VASP or ABINIT gives the forces and stresses, and our own scripts fit the constants to them. Outside our DFT code they also relax the atoms, and they correct VASP's stress for its cutoff.", "caveats": ["The real crystal is in P4₂/n, with its H disordered. This is an ordered model of it."]}, "notes": ["VASP strained the relaxed crystal, in revTPSS."], "values": {"bulk_modulus_in_GPa": null, "shear_modulus_in_GPa": null, "Young's_modulus_in_GPa": null}, "structure": {"cell": {"a": 7.483, "b": 7.571, "c": 7.591, "alpha": 90.18, "beta": 90.35, "gamma": 90.19}, "sites": [["Fe", "1a", 0, 0, 0], ["Fe", "1e", 0.5, 0.5, 0], ["Fe", "1f", 0.5, 0, 0.5], ["Fe", "1g", 0, 0.5, 0.5], ["Ge", "1b", 0, 0, 0.5], ["Ge", "1c", 0, 0.5, 0], ["Ge", "1d", 0.5, 0, 0], ["Ge", "1h", 0.5, 0.5, 0.5], ["O", "2i", 0.0567, 0.4277, 0.7667], ["O", "2i", 0.072, 0.0722, 0.7315], ["O", "2i", 0.0816, 0.7351, 0.9387], ["O", "2i", 0.0849, 0.7655, 0.5519], ["O", "2i", 0.234, 0.064, 0.4204], ["O", "2i", 0.237, 0.437, 0.0748], ["O", "2i", 0.2633, 0.0794, 0.0584], ["O", "2i", 0.2657, 0.4236, 0.4311], ["O", "2i", 0.415, 0.555, 0.7334], ["O", "2i", 0.4201, 0.9423, 0.7642], ["O", "2i", 0.4308, 0.7677, 0.0703], ["O", "2i", 0.439, 0.7341, 0.4306], ["H", "2i", 0.064, 0.296, 0.7593], ["H", "2i", 0.0912, 0.7383, 0.8089], ["H", "2i", 0.198, 0.0327, 0.7412], ["H", "2i", 0.2102, 0.7621, 0.5108], ["H", "2i", 0.2387, 0.0566, 0.2898], ["H", "2i", 0.2399, 0.4416, 0.206], ["H", "2i", 0.2601, 0.2112, 0.0555], ["H", "2i", 0.2623, 0.2928, 0.4389], ["H", "2i", 0.29, 0.5129, 0.7351], ["H", "2i", 0.3028, 0.7579, 0.0349], ["H", "2i", 0.4083, 0.8122, 0.7607], ["H", "2i", 0.4358, 0.7372, 0.3002]], "relaxed_in": "revTPSS", "starting_structure": "one from the Crystallography Open Database (Ross et al., American Mineralogist, 1988), to which we added H by geometry"}, "notes_on_the_results": {"notes": ["Stiffness: no result. A strained cell's calculation didn't finish."]}, "run_times": {"this_calculation": ["The learned potential PET-OMat, finite-difference Hessian to precondition DFT's relaxation, 5 runs (56 atoms): 20 to 72 s each on 4 vCPUs, summing to 3.8 min.", "VASP, revTPSS relaxation, 3 runs (56 atoms): from 54 min (48 k-points, 4 steps) to 5.8 h (24 k-points, spin-polarised, 10 steps) on 32 vCPUs (AMD EPYC), summing to 8.4 h.", "VASP, revTPSS single point (56 atoms, 4×4×4 k-mesh, spin-polarised): 5.6 h on 32 vCPUs (AMD EPYC).", "VASP, revTPSS single point, 2 runs (56 atoms, 3×3×3 k-mesh, light settings): 12 min and 3.5 h (spin-polarised) on 16 vCPUs.", "VASP, revTPSS relaxation, unfinished (56 atoms, 48 k-points, spin-polarised): 5.0 h on 32 vCPUs (AMD EPYC).", "VASP, revTPSS relaxation in a fixed cell for the elastic constants, unfinished (56 atoms, 128 k-points, spin-polarised): 5.0 h on 32 vCPUs (AMD EPYC).", "Together these used 828 vCPU-hours."]}}